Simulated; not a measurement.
{"formula": "C17H14O", "space_group": "P-1", "property": "effective masses", "method": {"name": "r²SCAN+rVV10 without spin–orbit coupling or phonons, as the bare bands' conductivity masses, averaged over each edge's carriers at 300 K", "program": "The DFT code and BoltzTraP2 26.3.1"}, "notes": ["A carrier's mass is the harmonic mean over directions.", "The distance to the next band is the least at one k-point, among the states within 0.1 eV of the edge.", "A density-of-states mass gives the effective density of states at 300 K, and can lie under the conductivity mass where a band isn't parabolic.", "Coordinates of k are in the reciprocal axes of the conventional cell."], "caution": "The crystal's structure or ground state is in some doubt; see the notes after the results.", "values": {"electron_mass_mₑ": 11, "electron_masses_by_direction_mₑ": {"at 3° from a": 4.7, "at 17° from the normal to the ac plane": 30, "at 16° from the normal to the ab plane": 43}, "electron_density_of_states_mass_mₑ": 9.5, "effective_density_of_conduction_states_at_300_K_per_cm3": 7.4e+20, "conduction_bottom_at": "zone-boundary point k = (0.5, 0.5, 0)", "distance_to_the_next_conduction_band_eV": 0.05, "hole_mass_mₑ": 21, "hole_masses_by_direction_mₑ": {"at 6° from the normal to the ab plane": 15, "at 19° from b": 20, "at 21° from [1−10]": 44}, "hole_density_of_states_mass_mₑ": 11, "effective_density_of_valence_states_at_300_K_per_cm3": 9.1e+20, "valence_top_at": "near k = (0.18, 0.19, −0.07)", "distance_to_the_next_valence_band_eV": 0.22}, "structure": {"cell": {"a": 7.968, "b": 8.598, "c": 9.276, "alpha": 86.06, "beta": 76.1, "gamma": 71.72}, "sites": [["C", "2i", 0.0424, 0.2442, 0.4067], ["C", "2i", 0.0655, 0.8369, 0.1942], ["C", "2i", 0.0642, 0.8088, 0.3423], ["C", "2i", 0.088, 0.2109, 0.5547], ["C", "2i", 0.0915, 0.1555, 0.8529], ["C", "2i", 0.1309, 0.7565, 0.5819], ["C", "2i", 0.1179, 0.4052, 0.1809], ["C", "2i", 0.1697, 0.2706, 0.2723], ["C", "2i", 0.2085, 0.7898, 0.4248], ["C", "2i", 0.2333, 0.7415, 0.6994], ["C", "2i", 0.2385, 0.4278, 0.0518], ["C", "2i", 0.2432, 0.203, 0.6002], ["C", "2i", 0.2425, 0.1752, 0.7514], ["C", "2i", 0.3452, 0.1599, 0.2318], ["C", "2i", 0.391, 0.5824, 0.6898], ["C", "2i", 0.4109, 0.3151, 0.0104], ["C", "2i", 0.4631, 0.181, 0.1005], ["H", "2i", -0.0159, 0.494, 0.2135], ["H", "2i", 0.095, 0.1358, 0.9692], ["H", "2i", 0.1395, 0.7535, 0.8086], ["H", "2i", 0.1855, 0.851, 0.1166], ["H", "2i", 0.197, 0.5335, -0.017], ["H", "2i", 0.2879, 0.845, 0.6884], ["H", "2i", 0.345, 0.4747, 0.6945], ["H", "2i", 0.3634, 0.2185, 0.5242], ["H", "2i", 0.3627, 0.1709, 0.7883], ["H", "2i", 0.3859, 0.0547, 0.3012], ["H", "2i", 0.458, 0.576, 0.7806], ["H", "2i", 0.4031, 0.9079, 0.9307], ["H", "2i", 0.492, 0.5765, 0.586], ["H", "2i", 0.5036, 0.3313, 0.908], ["O", "2i", 0.3606, 0.8005, 0.3742]], "relaxed_in": "r²SCAN+rVV10", "starting_structure": "a measured one from the Crystallography Open Database"}, "ground_state": {"method": "r²SCAN+rVV10", "program": "dft", "energy_above_hull_meV_per_atom": 171, "magnetic_order": "none"}, "notes_on_the_results": {"notes": ["The remaining notes are on the crystal's structure and ground state.", "Its volume ends 9% smaller than in the measured structure from which it began. The calculation leaves out thermal and zero-point expansion.", "In our tests on crystals of molecules, so narrow a gap in r²SCAN+rVV10 was typically 25 to 40% narrower than HSE06's, which may itself be too narrow."], "on_the_method": {"known_error": "We have no test on crystals of molecules or on bands as narrow as its electrons' and holes', whose masses depend strongly on the functional, and whose real carriers often hop as small polarons."}}, "run_times": {"this_property": ["r²SCAN+rVV10 single point with band energies, 5 runs (64 atoms, 18 k-points): from 11 s (bands at 2 k-points) to 91 s (bands at 320 k-points) on 16 vCPUs (Intel Xeon), summing to 4.6 min.", "BoltzTraP2, band interpolation and Boltzmann transport (64 atoms, 4 bands, 225 irreducible k-points): 3 s on 4 vCPUs (AMD EPYC).", "Together these used 74 vCPU-minutes."]}}